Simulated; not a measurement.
{"formula": "CsNbB2O6", "space_group": "Pmn2_1", "property": "electric field gradients and quadrupole couplings", "method": {"name": "r²SCAN", "program": "dft", "known_error": "In our tests on 74 crystals, 83 quadrupole couplings of various elements lay typically 10% from the measured ones, and within 25% four times in five, though small ones can be far off."}, "notes": ["The gradients are for atoms at rest. Vzz is the tensor's principal value of largest size. A coupling is the size of eQVzz/h, for the isotope's tabulated quadrupole moment Q (Stone, IAEA, INDC(NDS)-0833, 2021). A site's number counts its element's sites in the structure's order.", "The remaining notes are on the crystal's structure and ground state.", "In a wide-gap oxide of Ti, V, Nb, Ta, Mo or W, the gap in r²SCAN is typically 0 to 15% below the measured edge of absorption, by our tests."], "caution": "Some of these results are doubtful; see the notes after them.", "values": {"sites": {"Cs": {"Vzz_1e21_V_per_m2": 3.5, "asymmetry": 0.75, "isotope": "133Cs", "quadrupole_coupling_size_MHz": 0.29, "highest_NQR_line_MHz": 0.058}, "Nb": {"Vzz_1e21_V_per_m2": -1.29, "asymmetry": 0.87, "isotope": "93Nb", "quadrupole_coupling_size_MHz": 9.98, "highest_NQR_line_MHz": 1.56}, "B": {"Vzz_1e21_V_per_m2": 2.52, "asymmetry": 0.24, "Vzz_axis": "at 89° to its shortest bond (to O)", "isotope": "11B", "quadrupole_coupling_size_MHz": 2.48, "highest_NQR_line_MHz": 1.25}, "O1": {"Vzz_1e21_V_per_m2": 8.03, "asymmetry": 0.5, "isotope": "17O", "quadrupole_coupling_size_MHz": 4.97, "highest_NQR_line_MHz": 1.43}, "O2": {"Vzz_1e21_V_per_m2": -0.67, "asymmetry": 0.43, "isotope": "17O", "quadrupole_coupling_size_MHz": 0.416, "highest_NQR_line_MHz": 0.121}, "O3": {"Vzz_1e21_V_per_m2": 5.71, "asymmetry": 0.74, "isotope": "17O", "quadrupole_coupling_size_MHz": 3.54, "highest_NQR_line_MHz": 0.976}, "O4": {"Vzz_1e21_V_per_m2": 6.37, "asymmetry": 0.63, "isotope": "17O", "quadrupole_coupling_size_MHz": 3.94, "highest_NQR_line_MHz": 1.11}}}, "structure": {"cell": {"a": 7.579, "b": 3.996, "c": 9.766}, "sites": [["Cs", "2a", 0, 0.0305, 0], ["Nb", "2a", 0, 0.3859, 0.3897], ["B", "4b", 0.1632, 0.5111, 0.678], ["O", "2a", 0, 0.5346, 0.7439], ["O", "2a", 0, 0.937, 0.3889], ["O", "4b", 0.1765, 0.4408, 0.5429], ["O", "4b", 0.191, 0.4346, 0.2551]], "relaxed_in": "r²SCAN", "starting_structure": "a measured one from the Crystallography Open Database"}, "ground_state": {"method": "r²SCAN", "program": "dft", "energy_above_hull_meV_per_atom": 0, "magnetic_order": "none"}, "notes_on_the_results": {"notes": ["By Löwdin's projections, B's p orbital along the axis of Vzz holds 0.52 electrons, and the two across it 0.63 each on average. These counts move charge from anions to cations, so they compare only between sites with like neighbours, and to about 0.03 electron. In our tests an imbalance of under 0.2 electron followed the gradient poorly.", "Where the asymmetry is near 1, Vzz's sign and axis say little."]}, "run_times": {"this_property": ["r²SCAN single point with electric field gradients (20 atoms, 126 k-points): 22 s on 4 vCPUs (AMD EPYC).", "r²SCAN single point (20 atoms, 126 k-points): 31 s on 4 vCPUs (AMD EPYC).", "Together these used 3.5 vCPU-minutes."]}}